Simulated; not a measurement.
{"formula": "Cr2Ti4O11", "space_group": "P-1", "property": "orbital make-up of the electronic states", "method": {"name": "r²SCAN+U (U = 1 eV on Cr and 1.4 eV on Ti), with Löwdin's projections of the states", "program": "our DFT code", "known_error": "In our tests on eleven compounds of Cr to Ni, VASP's U, which acts on other orbitals than our DFT code's, gave the d states 1 to 9 points more of the valence edge, in one made the lowest empty state another band's, and moved the d states' centre up by up to 0.4 eV and the anion's p down by up to 0.6 in the five where those were compared, while another choice of orbitals often changes a share by 10 to 60% of itself."}, "notes": ["Our DFT code projects the states on free atoms' orbitals, made orthogonal by Löwdin's method, and our own script averages over energy, so counts and shares are approximate.", "A shell's centre is the mean energy of the middle 80% of its filled states, over all its element's atoms, and its marks are the means around their 10% and 90% points. Its count includes its share of the bonds, so a formally empty shell has one too.", "What a shell has below the lowest energy that is counted, as in the 2s bands of N, O and F, is left out, so its count can be short.", "Energies are from the valence-band top, and states are counted down to −12 eV. A shell may have gaps between its marks, so its centre is a mean and needn't be a level. Weight in a distant band can pull a mark far out, and the centre too.", "The U lowers the filled states of the shell that it acts on and raises the empty ones, so these figures depend on its size.", "The shares of the highest filled and the lowest empty state are means over any states that are degenerate with them. Those within 0.3 eV can differ, since a flatter band nearby can outweigh that state.", "The rest of the states lies in shells that aren't named, such as most elements' outer s, or in no orbital, as between the atoms. Most metals' empty p shells aren't projected on, so their neighbours' counts and shares take in part of that weight.", "The remaining notes are on the crystal's structure and ground state.", "In our tests on oxides, the gap in r²SCAN with a U missed measured ones by 0.5 eV on average, and was about as often too wide as too narrow.", "r²SCAN+U can choose the wrong magnetic order, or give one to a crystal that really has none."], "structure": {"cell": {"a": 5.466, "b": 7.159, "c": 9.603, "alpha": 89.98, "beta": 99.09, "gamma": 108.68}, "sites": [["Cr", "2i", 0.1639, 0.1921, 0.4437], ["Cr", "2i", 0.1759, 0.6911, 0.4462], ["Ti", "2i", 0.2249, 0.6432, 0.0909], ["Ti", "2i", 0.227, 0.1405, 0.0919], ["Ti", "2i", 0.313, 0.0638, 0.7415], ["Ti", "2i", 0.3178, 0.5673, 0.7296], ["O", "2i", 0.0102, 0.4055, 0.3883], ["O", "2i", 0.0523, 0.0726, 0.2529], ["O", "2i", 0.0983, 0.8613, 0.0262], ["O", "2i", 0.1233, 0.5177, 0.895], ["O", "2i", 0.1835, 0.2964, 0.6465], ["O", "2i", 0.2176, 0.9582, 0.5371], ["O", "2i", 0.3382, 0.7597, 0.2795], ["O", "2i", 0.3624, 0.4192, 0.1522], ["O", "2i", 0.4091, 0.1993, 0.9222], ["O", "2i", 0.4379, 0.8563, 0.7999], ["O", "2i", 0.4756, 0.6665, 0.571]], "relaxed_in": "r²SCAN+U (U = 1 eV on Cr and 1.4 eV on Ti)", "starting_structure": "a calculated one from the Open Quantum Materials Database"}, "values": {"filled_shells": {"Cr 3d": {"electrons_per_atom": 4.1, "centre_eV": -2.54, "lower_mark_eV": -5.7, "upper_mark_eV": -0.5}, "Ti 3d": {"electrons_per_atom": 1.8, "centre_eV": -4.47, "lower_mark_eV": -5.9, "upper_mark_eV": -2.3}, "O 2p": {"electrons_per_atom": 4.9, "centre_eV": -3.72, "lower_mark_eV": -5.7, "upper_mark_eV": -1.8}}, "shares_within_0.3_eV_of_the_valence_band_top_percent": {"Cr 3d": 46, "O 2p": 44, "Ti 3d": 7, "the rest": 3}, "shares_within_0.3_eV_of_the_conduction_band_bottom_percent": {"Ti 3d": 90, "O 2p": 6, "Cr 3d": 3, "the rest": 2}, "shares_of_the_highest_filled_state_percent": {"Cr 3d": 47, "O 2p": 44, "Ti 3d": 6, "the rest": 3}, "shares_of_the_lowest_empty_state_percent": {"Ti 3d": 95, "O 2p": 3, "Cr 3d": 2, "the rest": 1}}, "ground_state": {"method": "r²SCAN+U", "program": "our DFT code", "energy_above_hull_meV_per_atom": 30, "magnetic_order": "antiferromagnetic"}, "run_times": {"this_property": ["Our DFT code, r²SCAN+U single point with density of states (68 atoms, 36 k-points, 288-point k-mesh for the density of states, spin-polarised): 12 min on 16 vCPUs (AMD EPYC)."]}}